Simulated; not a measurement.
{"formula": "GdLuCu2Ge2", "space_group": "P3m1", "property": "electric field gradients and quadrupole couplings", "method": {"name": "r²SCAN", "program": "dft", "known_error": "In our tests on 74 crystals, none a known magnet or with a U, 83 quadrupole couplings lay typically 10% from the measured ones, but small ones can be far off, and in four salts with nearly degenerate d orbitals Fe's Mössbauer splittings were mostly 1.6 to 3 times too large."}, "notes": ["The gradients are for atoms at rest. Vzz is the tensor's principal value of largest size. A coupling is the size of eQVzz/h, for the isotope's tabulated quadrupole moment Q (Stone, IAEA, INDC(NDS)-0833, 2021). A site's number counts its element's sites in the structure's order.", "Spin–orbit coupling is left out, which can move the gradients at and beside Gd and Lu. In our tests it moved some heavy elements' by next to nothing, and Bi's in Bi₂Se₃ by over half.", "The gradient at Gd is less sure than the known error says: in our tests on three metals, Gd's was 0.4 to 1.6 times the measured one.", "The gradients are those of the magnetic state, whose order, uneven filling of the orbitals or slight distortion can give a site a gradient or an asymmetry that the structure's symmetry forbids. Where it makes a site's atoms differ, the largest is given. An NQR line leaves out the hyperfine field of that order, which would split it.", "The remaining notes are on the crystal's structure and ground state.", "r²SCAN can choose the wrong magnetic order in a metal."], "caution": "Some of these results are doubtful; see the notes after them.", "structure": {"cell": {"a": 4.21, "c": 7.245}, "sites": [["Gd", "1a", 0, 0, 0], ["Lu", "1a", 0, 0, 0.498], ["Cu", "1b", "1/3", "2/3", 0.2972], ["Cu", "1c", "2/3", "1/3", 0.7571], ["Ge", "1b", "1/3", "2/3", 0.7178], ["Ge", "1c", "2/3", "1/3", 0.2358]], "relaxed_in": "r²SCAN", "starting_structure": "a calculated one from the Open Quantum Materials Database"}, "values": {"sites": {"Gd": {"Vzz_1e21_V_per_m2": -2.48, "asymmetry": 0.0, "isotope": "155Gd", "quadrupole_coupling_size_MHz": 76.1, "highest_NQR_line_MHz": 38.0}, "Lu": {"Vzz_1e21_V_per_m2": -2.1, "asymmetry": 0.0, "isotope": "175Lu", "quadrupole_coupling_size_MHz": 177, "highest_NQR_line_MHz": 38.0}, "Cu1": {"Vzz_1e21_V_per_m2": 3.81, "asymmetry": 0.0, "Vzz_axis": "along c", "isotope": "63Cu", "quadrupole_coupling_size_MHz": 20.3, "highest_NQR_line_MHz": 10.1}, "Cu2": {"Vzz_1e21_V_per_m2": 5.71, "asymmetry": 0.0, "Vzz_axis": "along c", "isotope": "63Cu", "quadrupole_coupling_size_MHz": 30.4, "highest_NQR_line_MHz": 15.2}, "Ge1": {"Vzz_1e21_V_per_m2": 3.58, "asymmetry": 0.0, "isotope": "73Ge", "quadrupole_coupling_size_MHz": 17.0, "highest_NQR_line_MHz": 2.83}, "Ge2": {"Vzz_1e21_V_per_m2": 2.24, "asymmetry": 0.0, "isotope": "73Ge", "quadrupole_coupling_size_MHz": 10.6, "highest_NQR_line_MHz": 1.77}}}, "ground_state": {"method": "r²SCAN", "program": "dft", "energy_above_hull_meV_per_atom": 0, "magnetic_order": "antiferromagnetic", "kind_of_order_is_decided_in_this_method": false}, "notes_on_the_results": {"notes": ["By Löwdin's projections, Cu1's d orbitals hold 9.69 electrons, and dxy + dx²−y² − (dxz + dyz)/2 − dz² is −0.05, with z along the axis of Vzz; Cu2's d orbitals hold 9.70 electrons, and dxy + dx²−y² − (dxz + dyz)/2 − dz² is −0.06, with z along the axis of Vzz. These counts move charge from anions to cations, so they compare only between sites with like neighbours, and to about 0.03 electron. A positive imbalance makes Vzz more positive, but uneven p orbitals, which aren't counted, often outweigh it.", "At Gd, Lu, Ge1 and Ge2, a coarser mesh of k-points may change the gradient by up to a quarter, or by 0.04 × 10²¹ V/m² where it is small.", "The remaining notes are on the crystal's structure and ground state.", "The magnetic order is undecided, since the lowest states are too close to rank with confidence."]}, "run_times": {"this_property": ["r²SCAN single point with electric field gradients, 2 runs (12 atoms, spin-polarised): 86 s (576 k-points) and 3.0 min (900 k-points) on 16 vCPUs (Intel Xeon).", "r²SCAN single point (12 atoms, 588 k-points, spin-polarised): 43 s on 16 vCPUs (AMD EPYC).", "Together these used 82 vCPU-minutes."]}}